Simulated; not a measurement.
{"formula": "CuBr", "space_group": "F-43m", "property": "relaxed structure and ground state", "method": {"name": "revPBE+D3", "program": "dft", "in_general": "The crystal is relaxed with density functional theory in a plane-wave PAW code, using revPBE+D3, with spin. That is revPBE, a GGA functional, with the D3(BJ) correction for dispersion forces. DFT starts from a learned potential's guess (PET-MAD or PET-OMat) where that lies near the starting structure, and from the starting structure too where the guess goes far. A few collinear magnetic orders are tried wherever a moment survives, and the relaxation keeps the starting symmetry unless such an order lowers it. All this is at 0 K, for perfectly ordered crystals, without zero-point energy, spin–orbit coupling or a Hubbard U."}, "structure": {"cell": {"a": 5.6}, "sites": [["Cu", "4a", 0, 0, 0], ["Br", "4c", 0.25, 0.25, 0.25]], "relaxed_in": "revPBE+D3", "starting_structure": "a measured one from the Crystallography Open Database", "before_relaxation": {"space_group": "F-43m", "cell": {"a": 5.695}, "sites": [["Cu", "4a", 0, 0, 0], ["Br", "4c", 0.25, 0.25, 0.25]]}}, "values": {"volume_Å3_per_atom": 21.96, "density_g_per_cm3": 5.42, "formation_energy_eV_per_atom": -0.055, "band_gap_eV": 0.64, "least_direct_gap_eV": 0.64, "magnetic_order": "none"}, "measured": ["Measured at an unlisted temperature: a = 5.695 Å (Hull and Keen, Physical Review B, 1994; COD 9013929). The relaxed volume is 4.9% smaller."], "notes_on_the_results": {"notes": ["Relaxed CuBr: space group F-43m, 2 atoms in the primitive cell, 21.96 Å³ per atom, 5.42 g/cm³", "Neighbours: Cu has 4 Br at 2.43 Å [CuBr₄ tetrahedron]. Br has 4 Cu at 2.43 Å. The shortest Cu–Cu distance is 3.96 Å.", "Formation energy: −0.055 eV per atom, from fcc Cu (space group Fm-3m) and solid Br₂ (space group Cmce).", "Magnetism: no moments. No lower state came from starting with parallel or opposed spins.", "Band gap (revPBE+D3): 0.64 eV, direct, at Γ."]}, "run_times": {"this_calculation": ["revPBE+D3 single point, 6 runs: from 1 s (2 atoms, 6×6×6 k-mesh, spin-polarised) to 8 s (4 atoms, 256 k-points, spin-polarised, light settings) on 4 vCPUs (Intel Xeon), summing to 15 s.", "revPBE+D3 relaxation (2 atoms, 432 k-points, 4 steps): 4 s on 4 vCPUs (Intel Xeon).", "revPBE+D3 single point with band energies, 2 runs (2 atoms, 8×8×8 k-mesh): 1 s (bands at 2 k-points) and 3 s (bands at 108 k-points) on 4 vCPUs (Intel Xeon).", "s-dftd3, D3 dispersion energies at several volumes (2 atoms): 1 s on 4 vCPUs (AMD EPYC).", "Together these used 96 vCPU-seconds."]}}